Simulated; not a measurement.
{"reaction": "SiH3Cl + HF → SiH2FCl + H2", "what": "Exchange of H in chlorosilane with HF, in the gas", "about": "Each species is calculated as one uncharged molecule in vacuum, in its lowest form found, whatever its form in a real solid, liquid or vapour. Molecules are chosen to fill series, and some have never been made.", "series": ["Exchange of H in SiH3Z with HF, in the gas", "Exchange of H in SiH3Cl with a co-reactant, in the gas"], "method": {"program": "The DFT code, in Gaussian basis sets, with all electrons and scalar relativity (X2C).", "structures": "Shapes, conformers and spins were searched with the learned potential OrbMol-v2. The lowest few of each spin were then relaxed in PBE0-D3(BJ), which also gave the harmonic vibrations. That used x2c-TZVPPall on C and H, and the energies' basis on other atoms.", "energies": "Single points on those structures, each with a search for lower electronic states, in x2c-TZVPPall (quadruple zeta from K on) with added diffuse functions, and with no counterpoise correction. Open shells are unrestricted, and so is a singlet where that lowers it. Each species has the spin that is lowest in ωB97M-V, which is the main method. ωB97M(2) is a double hybrid.", "CCSD(T)": "On restricted Hartree–Fock orbitals, in x2c-TZVPPall, plus MP2's change on going to x2c-QZVPPall with added diffuse functions. Hf to Hg instead have cc-pwCVTZ-PP and cc-pwCVQZ-PP, with core potentials. The valence is correlated, with any shells just under it, and the rest is frozen. It isn't extrapolated to a complete basis.", "thermal_terms": "An ideal gas at 1 bar, of rigid rotors with PBE0-D3(BJ)'s unscaled harmonic vibrations. The entropy of modes under about 100 cm⁻¹ is damped by Grimme's formula. Only one conformer counts, so entropies and free energies of floppy molecules are rough. All the methods share these terms, and the spin–orbit shift.", "charges_and_bond_orders": "Intrinsic charges and spin populations come from the DFT code's own form of intrinsic atomic orbitals, and bond orders are Wiberg–Mayer indices in similar orbitals.", "spin_orbit_coupling": "Only degenerate radicals' first-order lowering is counted, from their PBE0 orbitals, or for a free atom from the DFT code's built-in PBE atom."}, "check_against_measurements": "On 30 measured exchange enthalpies (nearly all the mean, per ligand, of replacing all of a centre's halides, methyls or hydrides with HF or water), ωB97M-V is off by a mean of 5 kJ/mol (11%), and passes the marks that were set beforehand. Its changes between like molecules are 19% off, and 58 of the 58 clear ones have the right sign. The other methods' mean errors are PBE0-D3(BJ) 15% on 32, r²SCAN-D4 10% on 32, ωB97M(2) 9.7%, CCSD(T) 7.6%. Cases that the two ωB97M functionals were probably fitted to don't count for those.", "check_of_the_search": "Of 139 random reactions that were searched again, with 2.5 times the effort and other random starts, 0 of 263 species and 2 of 32 saddles came out over 4 kJ/mol lower. The largest fall in a barrier was 41 kJ/mol (13%). The reaction enthalpies moved by a mean of 0.1 kJ/mol (0.04%). That leaves out 1 whose repeat hadn't ended.", "products_less_reactants": {"enthalpy_at_298_K_kJ_per_mol": {"ωB97M-V": -125.6, "PBE0-D3(BJ)": -115.4, "r²SCAN-D4": -131.5, "ωB97M(2)": -124.7, "CCSD(T)": -126.6}, "agreement": "The 5 values agree on its sign. They span 16 kJ/mol, or 13% of ωB97M-V's.", "its_parts_kJ_per_mol": {"ωB97M-V electronic energy": -116.7, "spin–orbit shift": 0.0, "PBE0-D3(BJ) zero-point energy": -10.1, "heating to 298 K": 1.3}, "PBE0-D3(BJ)_entropy_at_298_K_J_per_mol_K": -13, "ωB97M-V_Gibbs_energy_at_1_bar_kJ_per_mol": {"298 K": -122, "500 K": -119, "700 K": -118}, "D3(BJ)_dispersion's_part_of_PBE0's_value_kJ_per_mol": -0.3}, "barrier": {"path": "One step, in the reactant's spin, in which one molecule of the co-reactant binds to the centre, and passes a hydrogen to the leaving ligand's donor atom. No other mechanism was searched, and one may be faster. Any complex of the two reactants isn't calculated here. Where a Lewis acid meets a base such as NH3 or H2O, the barrier from their complex can be higher by 100 kJ/mol or more.", "search": "It's the lowest found in 16 tries with the learned potential OrbMol-v2, refined in PBE0-D3(BJ). It was followed downhill to both sides in PBE0-D3(BJ) too.", "check_against_measurements": "This kind of step is unchecked, as the check had no such case. A check on 9 measured activation energies (of β-hydride elimination from alkyls of B, Al and Ga, and of the decay of SiH4, Si2H6 and GeH4) missed its marks, as only 5 gave a saddle in PBE0. With ωB97M-V added for such saddles, 9 of the same cases give one, and ωB97M-V is off by a mean of 10 kJ/mol (6.3%), and most on Si2H6, whose saddle lies under its products. Its changes between like molecules are 83% off, and too few are clear for a verdict.", "from_the_separate_reactants_to_the_saddle_without_tunnelling": {"enthalpy_at_298_K_kJ_per_mol": {"ωB97M-V": 113.0, "PBE0-D3(BJ)": 106.6, "r²SCAN-D4": 96.1, "ωB97M(2)": 120.2, "CCSD(T)": 125.8}, "agreement": "The 5 values agree on its sign. They span 30 kJ/mol, or 26% of ωB97M-V's.", "its_parts_kJ_per_mol": {"ωB97M-V electronic energy": 117.6, "spin–orbit shift": 0.0, "PBE0-D3(BJ) zero-point energy": 0.7, "heating to 298 K": -5.3}, "PBE0-D3(BJ)_entropy_at_298_K_J_per_mol_K": -130, "ωB97M-V_Gibbs_energy_at_1_bar_kJ_per_mol": {"298 K": 152, "500 K": 179, "700 K": 206}, "D3(BJ)_dispersion's_part_of_PBE0's_value_kJ_per_mol": -3.5}, "saddle_in_PBE0-D3(BJ)": {"imaginary_wavenumber_cm⁻¹": 1048, "breaking": [{"bond": "F–H", "length_Å": 1.228, "order": 0.28}, {"bond": "Si–H", "length_Å": 1.673, "order": 0.44}], "forming": [{"bond": "H–H", "length_Å": 0.961, "order": 0.41}, {"bond": "Si–F", "length_Å": 1.912, "order": 0.3}], "moving_hydrogen's_intrinsic_charge_e": 0.3, "centre's_intrinsic_charge_e": 0.97, "atoms_Å": "Si 0.000 0.000 0.000; H 0.821 -0.831 -0.888; H 0.255 1.652 -0.071; H -0.653 -0.514 1.209; Cl -1.657 0.388 -1.224; F 1.554 0.427 1.028; H 0.986 1.371 0.486"}}, "rates": {"method": "Transition-state theory for this one path, with no tunnelling or recrossing, for a free precursor molecule in 100 Pa of the co-reactant. It's capped where the step or its reverse would outrun the collisions of hard spheres 5 Å across. Where the two bind by over about 90 kJ/mol, most of the precursor can be held as their complex, and reacts more slowly than this. It's the forward rate alone, in the high-pressure limit, so a small molecule at a reactor's pressure can be far slower, and a surface far faster. The rates aren't checked against measurements, and an error of 10 kJ/mol changes one 8-fold at 300 °C. The methods share their entropies, whose error can be tenfold too, and isn't in the spread.", "200 °C": {"log10_of_the_rate_per_s": {"ωB97M-V": -9.3, "PBE0-D3(BJ)": -8.6, "r²SCAN-D4": -7.5, "ωB97M(2)": -10.1, "CCSD(T)": -10.7}, "spread_across_methods_in_powers_of_ten": 3.3, "in_ωB97M-V": {"set_by": "the saddle", "ΔH_kJ_per_mol": 112, "log10_of_the_prefactor_of_exp(−ΔH/RT)_per_s": 3.0}}, "300 °C": {"log10_of_the_rate_per_s": {"ωB97M-V": -7.1, "PBE0-D3(BJ)": -6.5, "r²SCAN-D4": -5.6, "ωB97M(2)": -7.8, "CCSD(T)": -8.3}, "spread_across_methods_in_powers_of_ten": 2.7, "in_ωB97M-V": {"set_by": "the saddle", "ΔH_kJ_per_mol": 112, "log10_of_the_prefactor_of_exp(−ΔH/RT)_per_s": 3.1}}, "400 °C": {"log10_of_the_rate_per_s": {"ωB97M-V": -5.5, "PBE0-D3(BJ)": -5.0, "r²SCAN-D4": -4.2, "ωB97M(2)": -6.1, "CCSD(T)": -6.5}, "spread_across_methods_in_powers_of_ten": 2.3, "in_ωB97M-V": {"set_by": "the saddle", "ΔH_kJ_per_mol": 112, "log10_of_the_prefactor_of_exp(−ΔH/RT)_per_s": 3.1}}}, "species": [{"species": "SiH3Cl", "name": "chlorosilane", "formula": "H3ClSi", "spin": "singlet", "starts_relaxed": {"by the learned potential": 16, "by DFT, until clearly higher": 3}, "in_PBE0-D3(BJ)": {"bonds_to_the_centre": [{"ligand": "H", "count": 3, "distances_Å": {"Si–H": 1.48}, "bond_order": 0.94, "relaxed_force_constant_N_per_m": 290, "ligand's_intrinsic_charge_e": -0.12}, {"ligand": "Cl", "count": 1, "distances_Å": {"Si–Cl": 2.055}, "bond_order": 0.91, "relaxed_force_constant_N_per_m": 284, "ligand's_intrinsic_charge_e": -0.34}], "angles_degrees": {"Cl–Si–H": [108], "H–Si–H": [110]}, "centre's_charge_e": {"intrinsic": 0.7, "Bader": 2.76}, "dipole_moment_D": 1.29, "highest_filled_level_eV": -9.04, "orbital_gap_eV": 8.58, "zero_point_energy_kJ_per_mol": 68.4, "entropy_at_298_K_J_per_mol_K": 251, "strongest_harmonic_infrared_bands_[cm⁻¹,km/mol]": [[548, 68], [654, 44], [940, 341], [2242, 52], [2255, 182]], "atoms_Å": "Si 0.000 0.000 0.000; H 1.077 -0.801 -0.624; H 0.398 1.422 0.091; H -0.330 -0.532 1.341; Cl -1.676 -0.131 -1.182"}}, {"species": "HF", "name": "hydrogen fluoride", "formula": "HF", "smiles": "F", "spin": "singlet"}, {"species": "SiH2FCl", "name": "chlorofluorosilane", "formula": "H2ClFSi", "spin": "singlet", "starts_relaxed": {"by the learned potential": 16, "by DFT, until clearly higher": 3}, "in_PBE0-D3(BJ)": {"bonds_to_the_centre": [{"ligand": "H", "count": 2, "distances_Å": {"Si–H": 1.474}, "bond_order": 0.9, "relaxed_force_constant_N_per_m": 298, "ligand's_intrinsic_charge_e": -0.15}, {"ligand": "F", "count": 1, "distances_Å": {"Si–F": 1.59}, "bond_order": 0.66, "relaxed_force_constant_N_per_m": 541, "ligand's_intrinsic_charge_e": -0.56}, {"ligand": "Cl", "count": 1, "distances_Å": {"Si–Cl": 2.036}, "bond_order": 0.93, "relaxed_force_constant_N_per_m": 300, "ligand's_intrinsic_charge_e": -0.32}], "angles_degrees": {"Cl–Si–F": [109], "Cl–Si–H": [109], "F–Si–H": [108], "H–Si–H": [114]}, "centre's_charge_e": {"intrinsic": 1.17, "Bader": 2.94}, "dipole_moment_D": 1.36, "highest_filled_level_eV": -9.29, "orbital_gap_eV": 8.98, "zero_point_energy_kJ_per_mol": 56.7, "entropy_at_298_K_J_per_mol_K": 281, "strongest_harmonic_infrared_bands_[cm⁻¹,km/mol]": [[562, 84], [915, 281], [962, 105], [2272, 60], [2285, 100]], "atoms_Å": "Si 0.000 0.000 0.000; H 0.360 -1.429 0.036; H 0.008 0.580 -1.355; F 1.045 0.800 0.891; Cl -1.858 0.230 0.802"}}, {"species": "H2", "name": "hydrogen", "formula": "H2", "smiles": "[H][H]", "spin": "singlet"}], "run_times": ["search over shapes, conformers and spins, with the learned potential OrbMol-v2, 4 runs (2 to 5 atoms): 10 to 16 s each on 4 vCPUs (AMD EPYC).", "PBE0-D3(BJ) relaxations and vibrations, in the DFT code, 4 runs (2 to 5 atoms): 3 to 28 s each on 4 vCPUs (AMD EPYC).", "single points in four functionals, with PBE0's charges and bond orders, in the DFT code, 5 runs (2 to 7 atoms): 9 to 37 s each on 4 vCPUs (AMD EPYC).", "CCSD(T) in a triple-zeta basis, and MP2 in a quadruple-zeta one, in the DFT code, 4 runs (2 to 5 atoms): 3 to 6 s each on 4 vCPUs (AMD EPYC).", "search for the saddle point, with the learned potential OrbMol-v2 (7 atoms): 63 s on 4 vCPUs (AMD EPYC).", "PBE0-D3(BJ) saddle search and vibrations, in the DFT code (7 atoms): 98 s on 4 vCPUs (AMD EPYC).", "CCSD(T) in a triple-zeta basis, and MP2 in a quadruple-zeta one, in the DFT code (7 atoms): 15 s on 8 vCPUs (AMD EPYC)."]}